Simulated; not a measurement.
{"material": "amorphous Zr₉₄Nb₆ oxide", "family": "optical oxide films and glasses", "design": {"base": "Zr", "second": "Nb", "second_percent": 6, "third": null, "third_percent": 0, "fourth": null, "fourth_percent": 0}, "nominal_atomic_percent": {"Nb": 1.98, "O": 67.0, "Zr": 31.02}, "method": "The learned potential PET-MAD-S 1.6 cooled 6 melts of about 100 atoms (starting temperature 3600 to 4200 K) at 80 to 240 K/ps, with its pressure corrected to DFT's, to 45% of their starting temperature, and then to 300 K in a few ps. r²SCAN+rVV10 then relaxed each glass's atoms and volume at 0 K. Springs kept the hot anions from pairing. So fast a quench leaves more disorder than a real glass has, and the composition may really crystallise or unmix. VASP then calculated the cells in r²SCAN+rVV10 at one k-point, without spin. A cell counts as relaxed if no force is over 0.15 eV/Å. A learned potential proposes how the ions follow a strain or a field, and directions in which it slides are pinned. That can leave one cell's modulus a fifth too high. The moduli are Voigt's averages, an upper bound. Neighbours are counted within 1.32 times the cation's usual distance to its three nearest anions, and their means are over the cations. The mean bond length averages each kind of bond's median. The formation energy is from the elements' crystals and molecules, whose runs had their own cutoff and k-meshes, with no correction. The electrons' responses are plain r²SCAN's. The spectrum is of independent electrons on a finer mesh, with the empty bands raised by HSE06's shift. Tauc's line is fitted where α is 30,000 to 200,000 per cm, and no gap is given where it ends well below the cells' lowest transitions. The index is at 633 nm, from ε∞ in a finite field, with that spectrum's dispersion.", "check_against_measurements": {"summary": "Against measurements on dense films and bulk glasses of oxides and oxynitrides, this method's mean error, and its root-mean-square error in a change, were: density 1% low and 5% (45 cases); Young's modulus 18% low and 21% (29 cases); index 1% high and 3% (34 cases); dielectric constant κ 3% low and 37% (76 cases); Tauc gap 13% low and 23% (31 cases, and 1 with no value). Over amorphous materials of all sorts, they were 1% high and 2% for 50 bond lengths, and 1% high and 13% for 53 coordination numbers. No formation energy or thermal conductivity was compared.", "properties": {"density": {"bar": "met", "least_change_taken_as_resolved": "12%"}, "Young's modulus": {"bar": "missed, with an error in a change of 21% (23% among films), against a bar of 11% and 64% for predicting no change", "least_change_taken_as_resolved": "26%"}, "refractive index": {"bar": "missed, with an error in a change of 4.1% among films, against a bar of 3.5% and 19% for predicting no change", "least_change_taken_as_resolved": "7%"}, "dielectric constant κ": {"bar": "missed, with an error in a change of 37% (45% among films), against a bar of 15% and 90% for predicting no change", "least_change_taken_as_resolved": "57%"}, "Tauc gap": {"bar": "missed, with an error in a change of 23%, against a bar of 9% and 39% for predicting no change", "least_change_taken_as_resolved": "26%"}, "mean bond length": {"bar": "missed, with an error in a change of 2.7% among films, against a bar of 2% and 22% for predicting no change", "least_change_taken_as_resolved": "4%"}, "mean coordination number": {"bar": "missed, with an error in a change of 13% (15% among films), against a bar of 10% and 69% for predicting no change", "least_change_taken_as_resolved": "17%"}}}, "known_limit": "In the comparison with measurements, five of nine films with much La or Zr had a calculated κ of 1.6 to 1.8 times the measured one, though two of LaLuO₃ had a third too little. So a rise in κ that comes from adding either may not be real.", "density_g_per_cm3": {"mean": 5.467, "standard_error": 0.055, "cells": 6}, "youngs_modulus_gpa": {"mean": 138.665, "standard_error": 4.613, "cells": 6}, "refractive_index": {"mean": 2.204, "standard_error": 0.011, "cells": 4}, "static_dielectric_constant": {"mean": 24.567, "standard_error": 0.858, "cells": 4}, "tauc_gap_ev": {"mean": 4.7, "standard_error": 0.028, "cells": 4}, "mean_coordination": {"mean": 6.535, "standard_error": 0.057, "cells": 6}, "mean_bond_length_angstrom": {"mean": 2.124, "standard_error": 0.004, "cells": 6}, "formation_energy_ev_per_atom": {"mean": -3.604, "standard_error": 0.009, "cells": 6}, "reuss_lower_bound_on_youngs_modulus_gpa": 127.645, "neighbours": {"Nb": {"O": {"number": 6.25, "median_distance_angstrom": 1.996}}, "O": {"Nb": {"number": 0.187, "median_distance_angstrom": 1.996}, "Zr": {"number": 3.032, "median_distance_angstrom": 2.132}}, "Zr": {"O": {"number": 6.554, "median_distance_angstrom": 2.132}}}, "spectrum": {"note": "Near and below the gap it includes the defect states that so fast a quench leaves.", "photon_energy_ev": [3.7, 4.2, 4.7, 5.2, 5.7, 6.2, 6.7, 7.2, 7.7], "epsilon_2": [0.0, 0.0, 0.028, 0.386, 1.21, 2.651, 4.27, 5.603, 6.153]}, "notes_on_the_results": {"remarks": ["1 of the 6 melts showed Bragg peaks at first, and ended amorphous only when cooled again, faster.", "HSE06's highest filled and lowest empty levels at Γ, which may be a defect's, lie 4.87, 4.69, 4.44, 4.68 eV apart in the cells. It puts the six levels on each side of the gap 1.11 eV further apart, on average, than r²SCAN does.", "Tauc's line is fitted to the cells' mean r²SCAN spectrum of independent electrons, raised by that much, where α is 30,000 to 200,000 cm⁻¹. α first reaches 10,000 cm⁻¹ at 4.90 eV and 100,000 cm⁻¹ at 5.60 eV.", "The cells' own indices are 2.211, 2.232, 2.185, 2.189, and those cells' mean density is 5.478 g/cm³."]}, "run_times": ["melt and quench on the learned potential PET-MAD-S 1.6 (with VASP's single points, to correct its pressure), 6 runs (100 atoms): 5,667 to 8,609 s each on 4 vCPUs (AMD EPYC).", "r²SCAN+rVV10 relaxation in VASP, 6 runs (100 atoms): 278 to 1,857 s each on 16 vCPUs (AMD EPYC, Intel Xeon).", "r²SCAN response to a field in VASP, 4 runs (100 atoms): 2,115 to 2,640 s each on 16 vCPUs (AMD EPYC, Intel Xeon).", "r²SCAN+rVV10 force constants in VASP, 4 runs (100 atoms): 465 to 1,065 s each on 16 vCPUs (AMD EPYC, Intel Xeon).", "r²SCAN+rVV10 elastic constants in VASP, 6 runs (100 atoms): 738 to 1,284 s each on 16 vCPUs (AMD EPYC, Intel Xeon).", "HSE06 levels in VASP, 4 runs (100 atoms): 183 to 360 s each on 16 vCPUs (AMD EPYC, Intel Xeon).", "r²SCAN optical spectrum in VASP, 4 runs (100 atoms): 673 to 1,058 s each on 16 vCPUs (AMD EPYC, Intel Xeon)."]}